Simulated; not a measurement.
{"formula": "La2Fe2Si2N", "space_group": "C2/m", "property": "orbital make-up of the electronic states", "method": {"name": "r²SCAN, with Löwdin's projections of the states", "program": "our DFT code", "known_error": "In our tests on 61 crystals, our DFT code and VASP agreed within 0.05 eV on a centre and 1 point on a share nine times in ten, but another choice of orbitals often changes a share by 10 to 60% of itself, and typically moves a centre by 0.1 eV, or by 0.3 for an early metal's d and 0.7 for a metal's p."}, "notes": ["Our DFT code projects the states on free atoms' orbitals, made orthogonal by Löwdin's method, and our own script averages over energy, so counts and shares are approximate.", "A shell's centre is the mean energy of the middle 80% of its filled states, over all its element's atoms, and its marks are the means around their 10% and 90% points. Its count includes its share of the bonds, so a formally empty shell has one too.", "What a shell has below the lowest energy that is counted, as in the 2s bands of N, O and F, is left out, so its count can be short.", "Energies are from the Fermi level, and states are counted down to −12 eV. A shell may have gaps between its marks, so its centre is a mean and needn't be a level. Weight in a distant band can pull a mark far out, and the centre too.", "Densities of states are of both spins, and are converged to about 5%, except beside narrow peaks and in dips. Those at the Fermi level are averaged over about 0.1 eV, so beside a steep edge they take in its tail.", "The rest of the states lies in shells that aren't named, such as most elements' outer s, or in no orbital, as between the atoms. Most metals' empty p shells aren't projected on, so their neighbours' counts and shares take in part of that weight.", "The d shell of La is wide enough to take in part of the neighbours' states, so its weight in the filled states and at the Fermi level can be too high.", "The f shell of La is empty in the free atom, so its count is mixed in from other states, and its weight in the filled states and at the Fermi level depends much on the projection.", "The remaining notes are on the crystal's structure and ground state.", "r²SCAN can give a metal moments that are too large, or that the real one lacks, and can choose the wrong order."], "caution": "The crystal's structure or ground state is in some doubt; see the notes after the results.", "structure": {"cell": {"a": 11.2, "b": 3.996, "c": 7.112, "beta": 126.93}, "sites": [["La", "4i", 0.4461, 0, 0.7051], ["Fe", "4i", 0.1885, 0, 0.0807], ["Si", "4i", 0.1819, 0, 0.7401], ["N", "2a", 0, 0, 0]], "relaxed_in": "r²SCAN", "starting_structure": "a calculated one, made by putting other elements into a structure from the Materials Project or the Crystallography Open Database and relaxing it with the learned potential PET-OMat"}, "values": {"filled_shells": {"La 5d": {"electrons_per_atom": 2.1, "centre_eV": -2.68, "lower_mark_eV": -6.9, "upper_mark_eV": -0.5}, "La 4f": {"electrons_per_atom": 0.2, "centre_eV": -2.0, "lower_mark_eV": -5.4, "upper_mark_eV": -0.3}, "Fe 3d": {"electrons_per_atom": 6.7, "centre_eV": -2.68, "lower_mark_eV": -5.0, "upper_mark_eV": -0.8}, "Si 3p": {"electrons_per_atom": 3.0, "centre_eV": -2.66, "lower_mark_eV": -4.4, "upper_mark_eV": -0.9}, "N 2p": {"electrons_per_atom": 4.0, "centre_eV": -4.6, "lower_mark_eV": -5.9, "upper_mark_eV": -2.2}}, "states_at_the_fermi_level_per_eV_per_atom": 0.38, "mean_states_per_eV_per_atom_in_ranges_from_the_fermi_level": {"−1.5 to 0 eV": 0.63, "−0.3 to 0 eV": 0.37, "0 to 0.3 eV": 0.49, "0 to 1.5 eV": 0.67}, "shares_at_the_fermi_level_percent": {"Fe 3d": 41, "La 5d": 31, "Si 3p": 13, "La 4f": 5, "N 2p": 3, "the rest": 8}, "states_at_the_fermi_level_per_eV_per_atom_of_its_element": {"La 5d": 0.41, "La 4f": 0.064, "Fe 3d": 0.55, "Si 3p": 0.17, "N 2p": 0.076}}, "ground_state": {"method": "r²SCAN", "program": "our DFT code", "energy_above_hull_meV_per_atom": 73, "magnetic_order": "antiferromagnetic"}, "notes_on_the_results": {"notes": ["Within 1.5 eV of the Fermi level the density of states, per eV and atom and averaged over about 0.1 eV, is highest (1.09) at −1.45 eV. Within 1.5 eV of the Fermi level it is lowest (0.36) at −0.05 eV.", "The remaining notes are on the crystal's structure and ground state.", "In its magnetic order, a distortion strains the crystal by up to 0.3% and shifts atoms by up to 0.03 Å, which is averaged out in the structure that is given."]}, "run_times": {"this_property": ["Our DFT code, r²SCAN single point with density of states (14 atoms, 210 k-points, 1,440-point k-mesh for the density of states, spin-polarised): 6.7 min on 16 vCPUs (AMD EPYC)."]}}